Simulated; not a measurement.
{"formula": "Au5AlBi", "space_group": "P4/mmm", "property": "Bader charges", "method": {"name": "r²SCAN, with Bader's analysis of the density", "program": "our DFT code", "known_error": "In our tests on over 100 crystals, our DFT code's and VASP's mean charges of an element differed by 0.01 e in the median, and by about 0.3 e at most, in perchlorates, where our DFT code's match a calculation with all the electrons."}, "notes": ["Sites are numbered by element in the order of the structure's list, and are given only where an element's atoms differ by 0.05 e or more.", "A Bader charge is not an oxidation state: in a salt it's usually smaller, and in an alloy it also counts how the atoms share the space.", "Our own script averages the atoms' charges, and gives any maximum of the density on a bond between two like atoms of a non-metal or metalloid to those atoms.", "Electrons between the atoms, as in an electride, count as an atom's unless the density has a maximum there.", "The values leave out spin–orbit coupling."], "structure": {"cell": {"a": 4.061, "c": 8.505}, "sites": [["Au", "1a", 0, 0, 0], ["Au", "4i", 0, 0.5, 0.2345], ["Al", "1c", 0.5, 0.5, 0], ["Bi", "1b", 0, 0, 0.5]], "relaxed_in": "r²SCAN", "starting_structure": "a calculated one from the Alexandria database"}, "values": {"mean_charges_e": {"Au": -0.46, "Al": 1.73, "Bi": 0.6}, "charges_of_unlike_sites_e": {"Au1": -0.51, "Au2": -0.45}, "mean_basin_volumes_Å3": {"Au": 21.1, "Al": 7.9, "Bi": 26.7}}, "ground_state": {"method": "r²SCAN", "program": "our DFT code", "energy_above_hull_meV_per_atom": 101, "magnetic_order": "none"}, "run_times": {"this_property": ["Our DFT code, r²SCAN single point with Bader charges (7 atoms, 576 k-points): 23 s on 4 vCPUs (Intel Xeon)."]}}